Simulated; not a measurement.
{"series": "Capture at the (-1/-2) level of Ga_Si in 4H-SiC, alone and with a neighbouring defect", "what_changes": "the neighbour", "about": "These values are gathered from the members' own records, and the series may have further members that aren't given here. A pair of members is compared in the methods that have both. The methods disagree on it if two put it in opposite orders, each by more than any stated margin, and it's otherwise too close to tell if one is within that margin. Signs are counted likewise. A percentage is null where the mean size is within the margin. Agreement between methods doesn't show that they're right.", "quantities": [{"quantity": "the level above the valence band, in eV", "methods_and_checks": ["DFT, in supercells of 120 to 224 sites, with the screened hybrid HSE06, r²SCAN with 1/ε∞ of exact exchange (DD-r²SCAN), the middle-range hybrid HISS and plain r²SCAN. Each has its own band edges and its own curves, along the line between the two charges' minima. A small v is a vacancy. HSE06's levels passed their lab check, missing 55 measured ones, mostly in Si, Ge and GaN, by 0.13 eV on average (10% of the gap), while HISS's and r²SCAN's failed it. HSE06's differences within a host missed by 0.14 eV, nearly their own mean size, its only three in oxides were about 0.4 eV too shallow, and no gate oxide or silicon nitride was checked."], "members": [{"member": "Ga_Si–v_Si", "note": "It lies on the hexagonal site of Si and the hexagonal site of Si. Its own record has further notes. The search for starts, in HSE06 or r²SCAN, met a state well under its own lowest Ga_Si–v_Si(-1), at this charge or another, in which the host had rearranged further or another defect had formed. That state wasn't taken as a start.", "HSE06": 1.74, "DD-r²SCAN": 1.93, "HISS": 2.21, "r²SCAN": 1.36}, {"member": "Ga_Si–H_i", "note": "It lies on the quasi-cubic site of Si. -1 is never the stable charge. Its own record has further notes.", "HSE06": 1.63, "DD-r²SCAN": 1.75, "r²SCAN": 1.23}, {"member": "Be_Si–Ga_Si", "note": "It lies on the hexagonal site of Si and the hexagonal site of Si. Its own record has further notes.", "HSE06": 0.87, "DD-r²SCAN": 0.92, "HISS": 0.98}, {"member": "B_C–Ga_Si", "note": "It lies on the hexagonal site of Si and the quasi-cubic site of C. Its own record has further notes.", "HSE06": 1.86, "DD-r²SCAN": 2.03, "r²SCAN": 1.52}, {"member": "B_Si–Ga_Si", "note": "It lies on the hexagonal site of Si and the hexagonal site of Si. Its own record has further notes.", "HSE06": 0.98, "DD-r²SCAN": 1.13, "r²SCAN": 0.73}, {"member": "Ga_Si–Mg_Si", "note": "It lies on the hexagonal site of Si and the quasi-cubic site of Si. Its own record has further notes.", "HSE06": 1.02, "DD-r²SCAN": 1.17, "HISS": 1.26}, {"member": "Cl_C–Ga_Si", "note": "It lies on the hexagonal site of C and the quasi-cubic site of Si. It's outside the gap in r²SCAN.", "HSE06": 3.12, "DD-r²SCAN": 3.3, "HISS": 3.52, "r²SCAN": 2.71}, {"member": "Ga_Si–Sc_Si", "note": "It lies on the hexagonal site of Si and the quasi-cubic site of Si. Its own record has further notes.", "HSE06": 1.25, "DD-r²SCAN": 1.43, "r²SCAN": 0.98}, {"member": "Ga_Si–V_Si", "note": "It lies on the hexagonal site of Si and the quasi-cubic site of Si. Its own record has further notes.", "HSE06": 2.57, "DD-r²SCAN": 2.65, "HISS": 2.61, "r²SCAN": 2.36}, {"member": "Ga_Si–Ga_Si", "note": "It lies on the hexagonal site of Si and the hexagonal site of Si. Its own record has further notes.", "HSE06": 0.97, "DD-r²SCAN": 1.11, "HISS": 1.16, "r²SCAN": 0.74}]}, {"quantity": "the mean of the two charges' relaxation energies, in eV", "methods_and_checks": ["DFT, in supercells of 120 to 224 sites, with the screened hybrid HSE06, r²SCAN with 1/ε∞ of exact exchange (DD-r²SCAN), the middle-range hybrid HISS and plain r²SCAN. Each has its own band edges and its own curves, along the line between the two charges' minima. A small v is a vacancy. These missed their lab check: 20 in HSE06, mostly in GaN, were too large by 0.17 eV on average (53% of their mean), as an offset and not a factor, though changes within a host were good to 28%."], "members": [{"member": "Ga_Si–v_Si", "note": "It lies on the hexagonal site of Si and the hexagonal site of Si. Its own record has further notes.", "DD-r²SCAN": 0.24}, {"member": "Ga_Si–H_i", "note": "It lies on the quasi-cubic site of Si. -1 is never the stable charge. Its own record has further notes.", "HSE06": 0.73, "HISS": 0.85}, {"member": "Be_Si–Ga_Si", "note": "It lies on the hexagonal site of Si and the hexagonal site of Si. Its own record has further notes.", "HSE06": 0.31, "HISS": 0.41, "r²SCAN": 0.18}, {"member": "B_C–Ga_Si", "note": "It lies on the hexagonal site of Si and the quasi-cubic site of C. Its own record has further notes.", "HISS": 0.49}, {"member": "B_Si–Ga_Si", "note": "It lies on the hexagonal site of Si and the hexagonal site of Si. Its own record has further notes."}, {"member": "Ga_Si–Mg_Si", "note": "It lies on the hexagonal site of Si and the quasi-cubic site of Si. Its own record has further notes.", "HSE06": 0.33, "DD-r²SCAN": 0.36}, {"member": "Cl_C–Ga_Si", "note": "It lies on the hexagonal site of C and the quasi-cubic site of Si.", "DD-r²SCAN": 0.52, "HISS": 0.57}, {"member": "Ga_Si–Sc_Si", "note": "It lies on the hexagonal site of Si and the quasi-cubic site of Si. Its own record has further notes.", "DD-r²SCAN": 0.44, "r²SCAN": 0.34}, {"member": "Ga_Si–V_Si", "note": "It lies on the hexagonal site of Si and the quasi-cubic site of Si. Its own record has further notes.", "HSE06": 0.39, "DD-r²SCAN": 0.39, "HISS": 0.44, "r²SCAN": 0.33}, {"member": "Ga_Si–Ga_Si", "note": "It lies on the hexagonal site of Si and the hexagonal site of Si. Its own record has further notes.", "DD-r²SCAN": 0.32, "r²SCAN": 0.22}]}, {"quantity": "the classical barrier to capturing an electron, in eV, where the level is in the gap and the curves give one under 2.5", "methods_and_checks": ["DFT, in supercells of 120 to 224 sites, with the screened hybrid HSE06, r²SCAN with 1/ε∞ of exact exchange (DD-r²SCAN), the middle-range hybrid HISS and plain r²SCAN. Each has its own band edges and its own curves, along the line between the two charges' minima. A small v is a vacancy. These missed their lab check: half of 16 in HSE06 were 0.12 to 2.3 eV where the measured activation energy is under 0.09, so a high one doesn't show that the real capture is slow."], "members": [{"member": "Ga_Si–v_Si", "note": "It lies on the hexagonal site of Si and the hexagonal site of Si. Its own record has further notes."}, {"member": "Ga_Si–H_i", "note": "It lies on the quasi-cubic site of Si. -1 is never the stable charge. Its own record has further notes."}, {"member": "Be_Si–Ga_Si", "note": "It lies on the hexagonal site of Si and the hexagonal site of Si. Its own record has further notes. HSE06's is over 2.5."}, {"member": "B_C–Ga_Si", "note": "It lies on the hexagonal site of Si and the quasi-cubic site of C. Its own record has further notes."}, {"member": "B_Si–Ga_Si", "note": "It lies on the hexagonal site of Si and the hexagonal site of Si. Its own record has further notes."}, {"member": "Ga_Si–Mg_Si", "note": "It lies on the hexagonal site of Si and the quasi-cubic site of Si. Its own record has further notes. HSE06's, DD-r²SCAN's, HISS's and r²SCAN's rest on an extended curve."}, {"member": "Cl_C–Ga_Si", "note": "It lies on the hexagonal site of C and the quasi-cubic site of Si.", "DD-r²SCAN": 0.04, "HISS": 0.07}, {"member": "Ga_Si–Sc_Si", "note": "It lies on the hexagonal site of Si and the quasi-cubic site of Si. Its own record has further notes."}, {"member": "Ga_Si–V_Si", "note": "It lies on the hexagonal site of Si and the quasi-cubic site of Si. Its own record has further notes.", "HSE06": 0.02, "r²SCAN": 0.01}, {"member": "Ga_Si–Ga_Si", "note": "It lies on the hexagonal site of Si and the hexagonal site of Si. Its own record has further notes."}]}, {"quantity": "the classical barrier to capturing a hole, in eV, where the level is in the gap and the curves give one under 2.5", "methods_and_checks": ["DFT, in supercells of 120 to 224 sites, with the screened hybrid HSE06, r²SCAN with 1/ε∞ of exact exchange (DD-r²SCAN), the middle-range hybrid HISS and plain r²SCAN. Each has its own band edges and its own curves, along the line between the two charges' minima. A small v is a vacancy. These missed their lab check: half of 16 in HSE06 were 0.12 to 2.3 eV where the measured activation energy is under 0.09, so a high one doesn't show that the real capture is slow."], "members": [{"member": "Ga_Si–v_Si", "note": "It lies on the hexagonal site of Si and the hexagonal site of Si. Its own record has further notes. HSE06's is over 2.5."}, {"member": "Ga_Si–H_i", "note": "It lies on the quasi-cubic site of Si. -1 is never the stable charge. Its own record has further notes. HSE06's, DD-r²SCAN's, HISS's and r²SCAN's rest on an extended curve."}, {"member": "Be_Si–Ga_Si", "note": "It lies on the hexagonal site of Si and the hexagonal site of Si. Its own record has further notes. HSE06's is 0.3 to 0.6, by where the extension begins. r²SCAN's rests on an extended curve. In HSE06 the range of the hole's barrier includes an extension from a point at which two orbitals seem to mix, which tends to be too high."}, {"member": "B_C–Ga_Si", "note": "It lies on the hexagonal site of Si and the quasi-cubic site of C. Its own record has further notes. HSE06's, DD-r²SCAN's, HISS's and r²SCAN's rest on an extended curve."}, {"member": "B_Si–Ga_Si", "note": "It lies on the hexagonal site of Si and the hexagonal site of Si. Its own record has further notes. HSE06's, DD-r²SCAN's, HISS's and r²SCAN's rest on an extended curve."}, {"member": "Ga_Si–Mg_Si", "note": "It lies on the hexagonal site of Si and the quasi-cubic site of Si. Its own record has further notes. HSE06's is 0.4 to 0.8, by where the extension begins. DD-r²SCAN's, HISS's and r²SCAN's rest on an extended curve. In HSE06 the range of the hole's barrier includes an extension from a point at which two orbitals seem to mix, which tends to be too high."}, {"member": "Cl_C–Ga_Si", "note": "It lies on the hexagonal site of C and the quasi-cubic site of Si. HSE06's is over 2.5."}, {"member": "Ga_Si–Sc_Si", "note": "It lies on the hexagonal site of Si and the quasi-cubic site of Si. Its own record has further notes. HSE06's is 0.6 to 0.9, by where the extension begins. HISS's and r²SCAN's rest on an extended curve."}, {"member": "Ga_Si–V_Si", "note": "It lies on the hexagonal site of Si and the quasi-cubic site of Si. Its own record has further notes. HSE06's is over 2.5."}, {"member": "Ga_Si–Ga_Si", "note": "It lies on the hexagonal site of Si and the hexagonal site of Si. Its own record has further notes. HSE06's is 0.5 to 0.8, by where the extension begins. HISS's and r²SCAN's rest on an extended curve. In HSE06 the range of the hole's barrier includes an extension from a point at which two orbitals seem to mix, which tends to be too high."}]}]}